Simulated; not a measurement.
{"formula": "TaFeGe", "space_group": "P4/nmm", "property": "relaxed structure and formation energy", "method": {"name": "r²SCAN", "program": "dft", "known_error": "On magnetic metals in our tests, it missed measured formation enthalpies by 0.08 eV per atom and volumes by 2% on average. Its competing phases and elements may have used any of our builds. Put on one zero, their energies agreed within 0.13 meV per atom in nine of ten, but about one magnetic run in fifty ended in another state."}, "notes": ["A learned potential took the relaxation's first steps, and DFT finished it. No distortion of lower symmetry was looked for, except any that an order of spins or orbitals brings, so the crystal may be unstable against one.", "The values with spin–orbit coupling rest on a further run, with no atom moved and the spins started along c. All the others leave it out.", "The hull is built from a list of measured and predicted phases of these elements, in the same method. Most of those were relaxed by a learned potential and then loosely by DFT, which in a few left the potential's cell as it was.", "In our tests the cohesive energies of 22 transition metals missed by 0.4 eV per atom on average, and a compound carries its elements' errors in proportion.", "The states at the Fermi level are averaged over about 0.1 eV.", "The formation energy is relative to bcc Ta, ferromagnetic bcc Fe and diamond Ge.", "r²SCAN puts the magnetic metals Cr, Fe and Co too low in energy beside many of their compounds, so one that has been made can seem unstable, most of all where that element is among its competing phases. In our tests, the formation energies of CoSb, Co₂P, Zr₂Co, HfCo₂, FeGe, FeSi and Cr₃Si lay about 0.1 to 0.2 eV per atom above measured ones, but those of Pt's alloys with Cr or Fe (CrPt₃, FePt, FePt₃ and Fe₃Pt) lay about as far below.", "r²SCAN can give a metal moments that are too large, or that the real one lacks, and can choose the wrong order."], "caution": "Some of these results are doubtful; see the notes after them.", "values": {"formation_energy_eV_per_atom": -0.272, "energy_above_hull_meV_per_atom": 0, "cohesive_energy_eV_per_atom": 5.77, "band_gap_eV": 0.0, "states_at_fermi_level_per_eV_per_atom": 0.4, "unenhanced_sommerfeld_coefficient_mJ_per_K2_per_mol_of_atoms": 0.94, "density_g_per_cm3": 11.65, "volume_Å3_per_atom": 14.7, "magnetic_order": "antiferromagnetic", "kind_of_order_is_decided_in_this_method": true, "net_moment_μB_per_formula_unit": 0.0, "formation_energy_with_spin_orbit_eV_per_atom": -0.274, "band_gap_with_spin_orbit_eV": 0.0, "states_at_fermi_level_with_spin_orbit_per_eV_per_atom": 0.37, "dimensions_of_bonding": 3, "is_polar": false, "nearest_neighbours_Å": {"Fe–Ge": 2.47, "Ta–Ge": 2.66}, "neighbours": {"Ta": "5 Ge at 2.66 Å, 4 Fe at 3.10 Å and 8 Ta (4 at 3.12 and 4 at 3.58 Å)", "Fe": "4 Ge at 2.47 Å, 4 Fe at 2.53 Å and 4 Ta at 3.10 Å [distorted cuboctahedron]", "Ge": "4 Fe at 2.47 Å and 5 Ta at 2.66 Å"}, "shortest_distances_of_other_pairs_Å": {"Ge–Ge": 3.58}, "lowest_mixture_of_other_formulas": [{"formula": "Ta5Ge3", "space_group": "I4/mcm", "share_of_atoms": 0.533, "formation_energy_eV_per_atom": -0.418, "structure_is_from": "our own calculations"}, {"formula": "Fe3Ge", "space_group": "Pm-3m", "share_of_atoms": 0.444, "formation_energy_eV_per_atom": -0.075, "structure_is_from": "the Materials Project"}, {"formula": "Ge", "share_of_atoms": 0.022}], "energy_above_that_mixture_meV_per_atom": -15}, "structure": {"origin_choice": 2, "cell": {"a": 3.575, "c": 6.899}, "sites": [["Ta", "2c", 0.25, 0.25, 0.367], ["Fe", "2a", 0.75, 0.25, 0], ["Ge", "2c", 0.25, 0.25, 0.7523]], "relaxed_in": "r²SCAN", "before_relaxation": {"source": "a calculated one from the Alexandria database", "space_group": "P4/nmm", "origin_choice": 2, "cell": {"a": 3.759, "c": 6.186}, "sites": [["Ta", "2c", 0.25, 0.25, 0.3129], ["Fe", "2a", 0.75, 0.25, 0], ["Ge", "2c", 0.25, 0.25, 0.7502]]}}, "notes_on_the_results": {"notes": ["Another structure of this formula, one from the Materials Project in space group Pnma, lies 3 meV per atom below the crystal, which counts as a tie, and has nearly the same volume."]}, "run_times": {"relaxation_and_ground_state": ["The learned potential PET-OMat, first guess at the structure, which DFT may not use (6 atoms): 11 s on 4 vCPUs (AMD EPYC).", "r²SCAN single point, 13 runs: from 10 s (6 atoms, 486 k-points, light settings) to 42 s (6 atoms, 980 k-points, spin-polarised) on 4 vCPUs (Intel Xeon), summing to 4.4 min.", "r²SCAN single point, 9 runs (spin-polarised): from 9 s (12 atoms, 256 k-points, light settings) to 31 s (12 atoms, 512 k-points) on 16 vCPUs (Intel Xeon), summing to 2.7 min.", "r²SCAN relaxation, 2 runs (6 atoms, spin-polarised): 27 s (392 k-points, 3 steps) and 38 s (400 k-points, 10 steps) on 4 vCPUs (Intel Xeon).", "r²SCAN relaxation, 4 runs (spin-polarised): from 17 s (6 atoms, 432 k-points, 4 steps) to 56 s (12 atoms, 224 k-points, 10 steps) on 16 vCPUs (Intel Xeon), summing to 1.9 min.", "r²SCAN single point with band energies (12 atoms, 484 k-points, bands at 141 k-points, spin-polarised): 30 s on 16 vCPUs (Intel Xeon).", "r²SCAN single point with density of states (12 atoms, 128 k-points, 1,024-point k-mesh for the density of states, spin-polarised): 24 s on 16 vCPUs (Intel Xeon).", "r²SCAN+SOC single point with density of states (12 atoms, 128 k-points, 1,024-point k-mesh for the density of states): 78 s on 16 vCPUs (Intel Xeon).", "Together these used 2.2 vCPU-hours."]}}